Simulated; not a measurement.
{"formula": "Na3Bi2MnSe6", "space_group": "P-1", "property": "magnetic ground state among collinear orders", "method": {"name": "r²SCAN+rVV10", "program": "dft", "known_error": "On insulators without a U in our tests, it told rightly whether a magnet has a net moment or is an antiferromagnet in 124 of 135, missed measured ordered moments by 0.4 μB on average, and gave an order to 9 of 22 that really have none. Its competing phases and elements may have used any of our builds. Put on one zero, their energies agreed within 0.13 meV per atom in nine of ten, but about one magnetic run in fifty ended in another state."}, "notes": ["The moments are spins alone, and a site's is that within a sphere whose radius is about 0.4 of its atom's shortest bond.", "A label such as Se2 counts that element's sites, in the structure's order.", "The values with spin–orbit coupling rest on a further run, with no atom moved and the spins started along c. All the others leave it out.", "Without spin–orbit coupling, the gap in r²SCAN+rVV10 of a compound of Pb, Bi or Po can be far wider than the real one, as it is in PbTe and Bi₂Te₃."], "caution": "Some of these results are doubtful; see the notes after them.", "structure": {"cell": {"a": 7.031, "b": 7.04, "c": 7.282, "alpha": 80.47, "beta": 71.19, "gamma": 60.7}, "sites": [["Na", "1a", 0, 0, 0], ["Na", "2i", 0.3266, 0.3481, 0.9987], ["Bi", "2i", 0.1611, 0.6648, 0.5006], ["Mn", "1f", 0.5, 0, 0.5], ["Se", "2i", 0.0964, 0.3194, 0.7433], ["Se", "2i", 0.2803, 0.9988, 0.2787], ["Se", "2i", 0.4265, 0.7028, 0.7226]], "relaxed_in": "r²SCAN+rVV10", "starting_structure": "a calculated one from the Alexandria database"}, "values": {"magnetic_order": "ferromagnetic", "kind_of_order_is_decided_in_this_method": true, "net_moment_μB_per_formula_unit": 4.0, "magnetisation_T": 0.16, "site_moments_μB": {"Mn": 3.93, "Se2": -0.06, "Se1": 0.03, "Se3": -0.05}, "with_spin_orbit": {"sizes_of_spin_moments_μB": {"Mn": 3.93}, "net_spin_moment_μB_per_formula_unit": 4.0}, "without_it_on_the_same_k_points": {"sizes_of_spin_moments_μB": {"Mn": 3.93}, "net_spin_moment_μB_per_formula_unit": 4.0}, "list_of_orders_from_another_structure_or_filling": [{"order": "parallel spins", "energy_meV_per_magnetic_atom": 0}, {"order": "spins opposed in none of the Mn–Mn pairs at 7.03 Å, none at 7.06 Å and all at 7.28 Å", "energy_meV_per_magnetic_atom": 10.0}, {"order": "spins opposed in half of the Mn–Mn pairs at 7.03 Å, 1/4 at 7.06 Å and half at 7.28 Å", "energy_meV_per_magnetic_atom": 10.5}, {"order": "spins opposed in all of the Mn–Mn pairs at 7.03 Å, half at 7.06 Å and none at 7.28 Å", "energy_meV_per_magnetic_atom": 11.6}]}, "ground_state": {"method": "r²SCAN+rVV10", "program": "dft", "energy_above_hull_meV_per_atom": 33}, "notes_on_the_results": {"notes": ["By their coarse meshes of k-points, the list's energies can be several meV off.", "The runs in the list of orders had another structure, spin state or filling of the orbitals than the ground state, so their energies don't measure the coupling of its spins.", "The crystal's relaxation began in space group C2/m with 12 atoms in the primitive cell, and didn't keep that symmetry.", "This is the lowest state found from seven collinear starts. The list's distances and energies, per Mn, are from rougher runs with fewer k-points, on the structure to which parallel spins first relaxed. With the two compared states relaxed and with the full k-points, the best other state (spins opposed in all of the pairs at 7.03 Å, half at 7.06 Å and none at 7.28 Å) lies 3.8 meV per Mn higher. The list leaves out further states, from +11.7 up.", "Parallel spins gain 26 meV per Mn by a distortion that changes the crystal's symmetry, to which an opposed order led, and the comparison allows for that."]}}